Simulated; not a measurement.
{"formula": "SrB2O(OH)6·2H2O", "space_group": "P-1", "property": "electric field gradients and quadrupole couplings", "method": {"name": "r²SCAN+rVV10", "program": "dft", "known_error": "In our tests on 74 crystals, 83 quadrupole couplings of various elements lay typically 10% from the measured ones, and within 25% four times in five, though small ones can be far off."}, "notes": ["The gradients are for atoms at rest. Vzz is the tensor's principal value of largest size. A coupling is the size of eQVzz/h, for the isotope's tabulated quadrupole moment Q (Stone, IAEA, INDC(NDS)-0833, 2021). A site's number counts its element's sites in the structure's order.", "Our tests had no ²H. Where water or a CH₃, NH₃ or NH₄ group turns, a measured coupling is an average, and can be far smaller.", "The remaining notes are on the crystal's structure and ground state.", "The gap in r²SCAN+rVV10 is typically 20 to 30% too narrow, by our tests."], "caution": "Some of these results are doubtful; see the notes after them.", "values": {"sites": {"Sr": {"Vzz_1e21_V_per_m2": -6.0, "asymmetry": 0.74, "isotope": "87Sr", "quadrupole_coupling_size_MHz": 44.2, "highest_NQR_line_MHz": 7.03}, "H1": {"Vzz_1e21_V_per_m2": 2.8, "asymmetry": 0.14, "isotope": "2H", "quadrupole_coupling_size_MHz": 0.194, "highest_NQR_line_MHz": 0.152}, "H2": {"Vzz_1e21_V_per_m2": 3.64, "asymmetry": 0.11, "isotope": "2H", "quadrupole_coupling_size_MHz": 0.251, "highest_NQR_line_MHz": 0.195}, "H3": {"Vzz_1e21_V_per_m2": 3.12, "asymmetry": 0.09, "isotope": "2H", "quadrupole_coupling_size_MHz": 0.216, "highest_NQR_line_MHz": 0.166}, "H4": {"Vzz_1e21_V_per_m2": 3.46, "asymmetry": 0.09, "isotope": "2H", "quadrupole_coupling_size_MHz": 0.239, "highest_NQR_line_MHz": 0.185}, "H5": {"Vzz_1e21_V_per_m2": 3.19, "asymmetry": 0.09, "isotope": "2H", "quadrupole_coupling_size_MHz": 0.221, "highest_NQR_line_MHz": 0.17}, "H6": {"Vzz_1e21_V_per_m2": 2.83, "asymmetry": 0.11, "isotope": "2H", "quadrupole_coupling_size_MHz": 0.196, "highest_NQR_line_MHz": 0.152}, "H7": {"Vzz_1e21_V_per_m2": 3.83, "asymmetry": 0.09, "isotope": "2H", "quadrupole_coupling_size_MHz": 0.265, "highest_NQR_line_MHz": 0.204}, "H8": {"Vzz_1e21_V_per_m2": 3.57, "asymmetry": 0.09, "isotope": "2H", "quadrupole_coupling_size_MHz": 0.247, "highest_NQR_line_MHz": 0.191}, "H9": {"Vzz_1e21_V_per_m2": 3.62, "asymmetry": 0.09, "isotope": "2H", "quadrupole_coupling_size_MHz": 0.25, "highest_NQR_line_MHz": 0.193}, "H10": {"Vzz_1e21_V_per_m2": 3.46, "asymmetry": 0.09, "isotope": "2H", "quadrupole_coupling_size_MHz": 0.239, "highest_NQR_line_MHz": 0.184}, "B1": {"Vzz_1e21_V_per_m2": -0.31, "asymmetry": 0.2, "Vzz_axis": "towards a neighbouring O", "isotope": "11B", "quadrupole_coupling_size_MHz": 0.302, "highest_NQR_line_MHz": 0.152}, "B2": {"Vzz_1e21_V_per_m2": 0.27, "asymmetry": 0.52, "Vzz_axis": "at 77° to its shortest bond (to O)", "isotope": "11B", "quadrupole_coupling_size_MHz": 0.269, "highest_NQR_line_MHz": 0.141}, "O1": {"Vzz_1e21_V_per_m2": -12.5, "asymmetry": 0.88, "isotope": "17O", "quadrupole_coupling_size_MHz": 7.71, "highest_NQR_line_MHz": 2.08}, "O2": {"Vzz_1e21_V_per_m2": 10.8, "asymmetry": 0.73, "isotope": "17O", "quadrupole_coupling_size_MHz": 6.71, "highest_NQR_line_MHz": 1.85}, "O3": {"Vzz_1e21_V_per_m2": 9.81, "asymmetry": 0.4, "isotope": "17O", "quadrupole_coupling_size_MHz": 6.07, "highest_NQR_line_MHz": 1.77}, "O4": {"Vzz_1e21_V_per_m2": 10.3, "asymmetry": 0.84, "isotope": "17O", "quadrupole_coupling_size_MHz": 6.4, "highest_NQR_line_MHz": 1.74}, "O5": {"Vzz_1e21_V_per_m2": 11.4, "asymmetry": 0.83, "isotope": "17O", "quadrupole_coupling_size_MHz": 7.05, "highest_NQR_line_MHz": 1.92}, "O6": {"Vzz_1e21_V_per_m2": 11.0, "asymmetry": 0.78, "isotope": "17O", "quadrupole_coupling_size_MHz": 6.79, "highest_NQR_line_MHz": 1.86}, "O7": {"Vzz_1e21_V_per_m2": -11.1, "asymmetry": 0.98, "isotope": "17O", "quadrupole_coupling_size_MHz": 6.86, "highest_NQR_line_MHz": 1.82}, "O8": {"Vzz_1e21_V_per_m2": 11.4, "asymmetry": 0.72, "isotope": "17O", "quadrupole_coupling_size_MHz": 7.03, "highest_NQR_line_MHz": 1.95}, "O9": {"Vzz_1e21_V_per_m2": 11.6, "asymmetry": 0.79, "isotope": "17O", "quadrupole_coupling_size_MHz": 7.21, "highest_NQR_line_MHz": 1.98}}}, "structure": {"cell": {"a": 6.679, "b": 7.768, "c": 8.18, "alpha": 68.79, "beta": 68.06, "gamma": 73.55}, "sites": [["Sr", "2i", 0.0989, -0.0028, 0.2287], ["H", "2i", 0.0827, 0.6648, 0.6103], ["H", "2i", 0.1525, 0.2622, 0.4104], ["H", "2i", 0.1711, 0.4158, 0.0353], ["H", "2i", 0.1978, 0.6951, 0.0455], ["H", "2i", 0.2643, 0.5015, 0.2739], ["H", "2i", 0.3076, 0.4357, 0.4713], ["H", "2i", 0.3773, 0.4757, 0.6899], ["H", "2i", 0.4036, 0.9214, 0.4467], ["H", "2i", 0.4128, 0.7677, 0.7009], ["H", "2i", 0.4781, 0.1951, 0.0185], ["B", "2i", 0.1326, 0.3201, 0.8433], ["B", "2i", 0.3598, 0.994, 0.7912], ["O", "2i", 0.0162, 0.2199, 0.4369], ["O", "2i", 0.1054, 0.5999, 0.1243], ["O", "2i", 0.1646, 0.1371, 0.8216], ["O", "2i", 0.2067, 0.2995, 0.9998], ["O", "2i", 0.2436, 0.4616, 0.6784], ["O", "2i", 0.3109, 0.8862, 0.6954], ["O", "2i", 0.3638, 0.4197, 0.3457], ["O", "2i", 0.3748, 0.8685, 0.9746], ["O", "2i", 0.4356, 0.9349, 0.3164]], "relaxed_in": "r²SCAN+rVV10", "starting_structure": "a guess, made by putting other elements into another crystal's structure, and relaxing or resizing it with learned potentials"}, "ground_state": {"method": "r²SCAN+rVV10", "program": "dft", "energy_above_hull_meV_per_atom": 0, "magnetic_order": "none"}, "notes_on_the_results": {"notes": ["By Löwdin's projections, B1's p orbital along the axis of Vzz holds 0.59 electrons, and the two across it 0.58 each on average; B2's p orbital along the axis of Vzz holds 0.57 electrons, and the two across it 0.59 each on average. These counts move charge from anions to cations, so they compare only between sites with like neighbours, and to about 0.03 electron. In our tests an imbalance of under 0.2 electron followed the gradient poorly.", "Where the asymmetry is near 1, Vzz's sign and axis say little."]}, "run_times": {"this_property": ["r²SCAN+rVV10 single point with electric field gradients (44 atoms, 100 k-points): 9 s on 16 vCPUs (AMD EPYC).", "r²SCAN+rVV10 single point (44 atoms, 100 k-points): 13 s on 16 vCPUs (AMD EPYC).", "Together these used 5.9 vCPU-minutes."]}}